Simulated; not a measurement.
{"formula": "Mg2FeRh5Si2", "space_group": "P4/mbm", "property": "magnetic ground state among collinear orders", "method": {"name": "r²SCAN", "program": "dft", "known_error": "On metals of V to Ni other than oxides and halides in our tests, it told rightly whether a magnet has a net moment or is an antiferromagnet in 82 of 96, made strong magnets' net moments 14% too large on average, and gave moments to 13 of 22 that have no magnetic order. Its competing phases and elements may have used any of our builds. Put on one zero, their energies agreed within 0.13 meV per atom in nine of ten, but about one magnetic run in fifty ended in another state."}, "notes": ["The moments are spins alone, and a site's is that within a sphere whose radius is about 0.4 of its atom's shortest bond.", "A label such as Rh1 counts that element's sites, in the structure's order.", "The polarisation is averaged over about 0.1 eV.", "Moments that are too large can reverse the polarisation's sign, as they do in iron.", "r²SCAN puts the magnetic metals Cr, Fe and Co too low in energy beside many of their compounds, so one that has been made can seem unstable, most of all where that element is among its competing phases.", "In our tests r²SCAN made most magnetic metals' net moments too large, a few by over half. A weak moment can be several times too large, and even a large one may not be real."], "caution": "Some of these results are doubtful; see the notes after them.", "structure": {"cell": {"a": 9.531, "c": 3.188}, "sites": [["Mg", "4g", 0.1711, 0.6711, 0], ["Fe", "2a", 0, 0, 0], ["Rh", "2c", 0, 0.5, 0.5], ["Rh", "8j", 0.072, 0.2025, 0.5], ["Si", "4g", 0.3697, 0.8697, 0]], "relaxed_in": "r²SCAN", "starting_structure": "a calculated one from the Alexandria database"}, "values": {"magnetic_order": "ferromagnetic", "kind_of_order_is_decided_in_this_method": true, "net_moment_μB_per_formula_unit": 4.51, "magnetisation_T": 0.36, "site_moments_μB": {"Fe": 3.47, "Rh1": 0.07, "Rh2": 0.28}, "spin_polarisation_at_fermi_level_percent": 0, "list_of_orders": [{"order": "parallel spins", "energy_meV_per_magnetic_atom": 0}, {"order": "spins opposed in none of the Fe–Fe pairs at 3.19 Å and all at 6.73 Å", "energy_meV_per_magnetic_atom": 38}, {"order": "spins opposed in none of the Fe–Fe pairs at 3.19 Å and half at 6.73 Å", "energy_meV_per_magnetic_atom": 49}, {"order": "spins opposed in half of the Fe–Fe pairs at 3.19 Å and none at 6.73 Å", "energy_meV_per_magnetic_atom": 119}, {"order": "spins opposed in all of the Fe–Fe pairs at 3.19 Å and none at 6.73 Å", "energy_meV_per_magnetic_atom": 190}]}, "ground_state": {"method": "r²SCAN", "program": "dft", "energy_above_hull_meV_per_atom": 74}, "notes_on_the_results": {"notes": ["By their coarse meshes of k-points, the list's energies can be several meV off.", "This is the lowest state found from eight collinear starts. The list's distances and energies, per Fe, are from rougher runs with fewer k-points, on the structure relaxed from parallel spins. With the two compared states relaxed and with the full k-points, the best other state lies 39 meV per Fe higher. The list leaves out further states, from +206 up."]}}